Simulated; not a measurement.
{"formula": "Ba5InAl5", "space_group": "P-6m2", "property": "Bader charges", "method": {"name": "r²SCAN, with Bader's analysis of the density", "program": "our DFT code", "known_error": "In our tests on over 100 crystals, our DFT code's and VASP's mean charges of an element differed by 0.01 e in the median, and by about 0.3 e at most, in perchlorates, where our DFT code's match a calculation with all the electrons."}, "notes": ["Sites are numbered by element in the order of the structure's list, and are given only where an element's atoms differ by 0.05 e or more.", "A Bader charge is not an oxidation state: in a salt it's usually smaller, and in an alloy it also counts how the atoms share the space.", "Our own script averages the atoms' charges, and gives any maximum of the density on a bond between two like atoms of a non-metal or metalloid to those atoms.", "Electrons between the atoms, as in an electride, count as an atom's unless the density has a maximum there.", "The remaining notes are on the crystal's structure and ground state.", "r²SCAN can give a metal moments that are too large, or that the real one lacks, and can choose the wrong order."], "caution": "The crystal's structure or ground state is in some doubt; see the notes after the results.", "values": {"mean_charges_e": {"Ba": 1.04, "In": -1.88, "Al": -0.66}, "charges_of_unlike_sites_e": {"Ba1": 1.03, "Ba2": 1.02, "Ba3": 1.07, "Al1": -0.87, "Al2": -0.52}, "mean_basin_volumes_Å3": {"Ba": 31.8, "In": 61.0, "Al": 28.7}}, "structure": {"cell": {"a": 6.073, "c": 11.383}, "sites": [["Ba", "1a", 0, 0, 0], ["Ba", "2h", "1/3", "2/3", 0.3321], ["Ba", "2i", "2/3", "1/3", 0.2066], ["In", "1c", "1/3", "2/3", 0], ["Al", "2g", 0, 0, 0.326], ["Al", "3k", 0.8229, 0.1771, 0.5]], "relaxed_in": "r²SCAN", "starting_structure": "a calculated one, made by putting other elements into a structure from the Materials Project or the Crystallography Open Database and relaxing it with the learned potential PET-OMat"}, "ground_state": {"method": "r²SCAN", "program": "our DFT code", "energy_above_hull_meV_per_atom": 0, "magnetic_order": "ferromagnetic", "kind_of_order_is_decided_in_this_method": false}, "notes_on_the_results": {"notes": ["The remaining notes are on the crystal's structure and ground state.", "The magnetic order is undecided, since the lowest states are too close to rank with confidence."]}, "run_times": {"this_property": ["Our DFT code, r²SCAN single point with Bader charges, 2 runs (11 atoms, 384 k-points, spin-polarised): 54 to 60 s each on 16 vCPUs (AMD EPYC)."]}}